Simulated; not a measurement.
{"formula": "LaB3O6", "space_group": "C2/c", "property": "Seebeck coefficient against doping and temperature", "of": {"carriers": "holes"}, "method": {"name": "Boltzmann equation at a constant relaxation time, on r²SCAN's bands with spin–orbit coupling", "program": "The DFT code and BoltzTraP2 26.3.1"}, "notes": ["BoltzTraP2 interpolated the bands from 283 k-points that symmetry leaves distinct, and misses further points near the edges by about 1 meV.", "Each mass is that of one parabolic band with as many holes and the same conductivity or Seebeck coefficient.", "While one sign of carrier conducts, the coefficient depends on how the relaxation time changes with energy, and not on its length. The second set of values has scattering in proportion to the density of states, which in doped crystals missed measurements by more, nearly always falling short, and sometimes had the wrong sign.", "Doping only moves the Fermi level in the static crystal's bands, which is crude at 10²¹ per cm³. Phonon drag and polarons are left out, and whether the crystal can be so doped or so heated isn't calculated.", "The remaining notes are on the crystal's structure and ground state.", "The gap in r²SCAN is typically 20 to 30% too narrow, by our tests."], "caution": "Some of these results are doubtful; see the notes after them.", "structure": {"cell": {"a": 9.943, "b": 8.177, "c": 6.515, "beta": 127.09}, "sites": [["La", "4e", 0, 0.1994, 0.25], ["B", "4e", 0, 0.7784, 0.25], ["B", "8f", 0.2264, 0.4304, 0.08], ["O", "8f", 0.1029, 0.3123, 0.9893], ["O", "8f", 0.1062, 0.1142, 0.7163], ["O", "8f", 0.2012, 0.4162, 0.4957]], "relaxed_in": "r²SCAN", "starting_structure": "a measured one from the Crystallography Open Database"}, "values": {"net_doping_per_cm3": [1e+18, 1e+19, 1e+20, 1e+21], "seebeck_coefficient_microvolt_per_K": {"300 K": [725, 527, 330, 142], "600 K": [784, 586, 387, 189], "900 K": [810, 611, 412, 212]}, "seebeck_coefficient_with_scattering_by_density_of_states_microvolt_per_K": {"300 K": [675, 477, 285, 133], "600 K": [778, 579, 382, 193], "900 K": [809, 611, 413, 214]}, "seebeck_coefficient_by_axis_microvolt_per_K": {"best conducting": {"300 K": [735, 537, 340, 151], "600 K": [790, 591, 393, 193], "900 K": [809, 610, 412, 210]}, "second": {"300 K": [691, 493, 296, 107], "600 K": [764, 566, 368, 178], "900 K": [832, 634, 437, 249]}, "third": {"300 K": [678, 480, 282, 81], "600 K": [723, 525, 326, 123], "900 K": [766, 568, 369, 175]}}, "conductivity_over_relaxation_time_1e18_per_ohm_m_s": {"300 K": [0.0096, 0.096, 0.95, 8.7], "600 K": [0.0081, 0.081, 0.8, 7.6], "900 K": [0.0071, 0.071, 0.71, 6.8]}, "conductivity_over_relaxation_time_by_axis_1e18_per_ohm_m_s": {"best conducting": {"300 K": [0.023, 0.23, 2.3, 22], "600 K": [0.021, 0.21, 2.1, 20], "900 K": [0.019, 0.19, 1.9, 18]}, "second": {"300 K": [0.0035, 0.035, 0.34, 2.6], "600 K": [0.0023, 0.023, 0.23, 2.0], "900 K": [0.002, 0.02, 0.2, 1.9]}, "third": {"300 K": [0.0021, 0.021, 0.2, 1.4], "600 K": [0.0011, 0.011, 0.11, 0.86], "900 K": [0.00078, 0.0078, 0.076, 0.64]}}, "fermi_level_below_the_valence_band_top_eV": {"300 K": [-0.15, -0.09, -0.03, 0.04], "600 K": [-0.36, -0.24, -0.12, 0.01], "900 K": [-0.58, -0.41, -0.23, -0.03]}, "conductivity_mass_in_electron_masses": {"300 K": [2.9, 2.9, 3.0, 3.2], "600 K": [3.5, 3.5, 3.5, 3.7], "900 K": [4.0, 4.0, 4.0, 4.1]}, "seebeck_mass_in_electron_masses": {"300 K": [6.0, 6.0, 6.0, 5.7], "600 K": [4.8, 4.7, 4.7, 4.4], "900 K": [3.9, 3.9, 3.8, 3.6]}, "highest_power_factor_over_relaxation_time_1e10_W_per_m_K2_s": {"300 K": 18, "600 K": 27, "900 K": 31}, "doping_at_that_power_factor_per_cm3": {"300 K": 7e+20, "600 K": 1e+21, "900 K": 1e+21}, "seebeck_coefficient_at_that_power_factor_microvolt_per_K": {"300 K": 170, "600 K": 189, "900 K": 212}, "gap_of_these_bands_eV": 5.39}, "ground_state": {"method": "r²SCAN", "program": "dft", "energy_above_hull_meV_per_atom": 7, "magnetic_order": "none"}, "notes_on_the_results": {"notes": ["The bands have a gap of 5.39 eV, against a gap of 5.43 eV without spin–orbit coupling. r²SCAN puts empty f bands too low and filled ones too high, so these results would be unreliable if the narrow f bands of La lay near a band edge, which this calculation doesn't tell.", "Within 0.3 eV of their top, the valence bands have maxima at a point near k = (0, 0.61, 0) (2 valleys) and at the zone-boundary point k = (0, 1, 0) (one valley, 0.22 eV lower). Here k is in the reciprocal axes of the conventional cell. Valleys with a barrier of under 15 meV between them count as one.", "The values without an axis are for grains of all orientations side by side. In so low a symmetry the axes are the conductivity's principal ones, which are found anew at each doping and temperature. It can conduct under 5% as well along the third as it does at best, so the coefficient there is of little use.", "The highest power factor is sought among the dopings of 10¹⁷ to 10²¹ per cm³ that give the coefficient the carriers' own sign, and leave the Fermi level within 0.5 eV of the gap. At 600 and 900 K it is still rising at one of those limits."], "on_the_method": {"known_error": "In our only tests with gaps over 1 eV in r²SCAN, on three oxides and TiCoSb, whose gaps reach 2.2 eV, it fell short of all 14 measured coefficients, typically by a third."}}, "run_times": {"this_property": ["r²SCAN+SOC single point with band energies, 2 runs (20 atoms, 48 k-points): 22 s (bands at 57 k-points) and 2.8 min (bands at 258 k-points) on 16 vCPUs.", "BoltzTraP2, band interpolation and Boltzmann transport (20 atoms, 23 bands, 283 irreducible k-points): 10 s on 4 vCPUs (AMD EPYC).", "BoltzTraP2, band interpolation and search for valleys (20 atoms, 23 bands, 283 irreducible k-points): 4 s on 4 vCPUs (AMD EPYC).", "Together these used 51 vCPU-minutes."]}}